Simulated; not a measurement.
{"formula": "Gd2SiI2", "space_group": "P-3m1", "property": "one free layer's structure and bands, and the energy to peel it off the crystal", "method": {"name": "r²SCAN+rVV10, with HSE06 for the gap that is marked so", "program": "dft", "known_error": "Layers with moments or a Hubbard U are all but untested against measurement, and in our tests of r²SCAN+rVV10 on others its exfoliation energies lay within the wide scatter of measurements for three crystals and 35% under the one measurement for a fourth, the gaps of 11 monolayers were on average a fifth narrower than tunnelling spectra give on a substrate (which itself narrows them), and the ionisation energies of three dichalcogenides were within 0.15 eV of the usual values on a substrate, so that with the narrow gaps their affinities came out 0.4 to 0.6 eV too large, while wide-gap BN's ionisation energy was 1.5 eV too small. Those tests were all without HSE06."}, "notes": ["The gap is called direct or indirect in the zone of the layer's magnetic cell.", "The layer's other figures leave out spin–orbit coupling.", "The free layer keeps the order of spins that it has within the crystal, and no other was tried.", "The shortest contact between the crystal's layers is I–I.", "The layer was relaxed with about 14 Å of vacuum between its images, keeping its symmetry, and wasn't tested for distortions or unstable vibrations. Its cell is converged to about 0.3% by its stress, with any steps made between relaxations in fixed cells.", "The space group and the ground state are the bulk crystal's, as are the sizes of the errors in the later notes, though their warnings about the method hold for the layer too.", "The remaining notes are on the crystal's structure and ground state.", "r²SCAN+rVV10 can choose the wrong magnetic order, or give one to a crystal that really has none."], "caution": "Some of these results are doubtful; see the notes after them.", "structure": {"free_layer": {"layer_group_in_its_standard_setting": "p-3m1", "cell": {"a": 4.236, "b": 7.348, "gamma": 90.0}, "columns": ["element", "x", "y", "height_Å", "moment_within_its_sphere_μB"], "atoms": [["Gd", 0.0, 0.6669, -1.581, -7.06], ["Gd", 0.5, 0.1668, -1.581, 7.06], ["Gd", 0.0, 0.3332, 1.581, 7.06], ["Gd", 0.5, 0.8331, 1.581, -7.06], ["Si", 0.0, 0.0, 0.0, 0.0], ["Si", 0.5, 0.5, 0.0, 0.0], ["I", 0.0, 0.3338, -3.6, -0.01], ["I", 0.5, 0.8338, -3.6, 0.01], ["I", 0.0, 0.6662, 3.6, 0.01], ["I", 0.5, 0.1662, 3.6, -0.01]], "relaxed_in": "r²SCAN+rVV10"}, "bulk_crystal": {"cell": {"a": 4.239, "c": 10.657}, "sites": [["Gd", "2d", "1/3", "2/3", 0.1482], ["Si", "1a", 0, 0, 0], ["I", "2d", "1/3", "2/3", 0.6627]], "relaxed_in": "r²SCAN+rVV10", "starting_structure": "a calculated one from the Open Quantum Materials Database"}}, "values": {"exfoliation_energy_meV_per_Å2": 13.7, "exfoliation_energy_meV_per_atom": 43, "exfoliation_energy_from_a_better_stacking_meV_per_Å2": 14.1, "layer_band_gap_eV": 0.32, "layer_gap_is_direct": true, "layer_valence_top_at": "Γ", "layer_conduction_bottom_at": "Γ", "layer_band_gap_hse06_eV": 0.48, "layer_band_gap_with_spin_orbit_eV": 0.27, "layer_ionisation_energy_eV": 4.86, "layer_electron_affinity_eV": 4.54, "layer_magnetic_order": "antiferromagnetic", "layer_thickness_between_outermost_nuclei_Å": 7.2, "layer_strain_when_freed_percent": 0.0, "layer_spacing_in_the_crystal_Å": 10.66, "shortest_contact_between_layers_Å": 4.24}, "ground_state": {"method": "r²SCAN+rVV10", "program": "dft", "energy_above_hull_meV_per_atom": 0, "magnetic_order": "antiferromagnetic"}, "notes_on_the_results": {"notes": ["By an estimate from runs of rigid layers, the crystal would gain 0.4 meV/Å² by sliding its layers to another stacking.", "Where the edges lie is less sure than the gap, since other valleys may come close.", "In HSE06, by the DFT code, at the same positions and without spin–orbit coupling, the layer's gap is 0.48 eV. The crystal's gap in HSE06 is 0.40 eV.", "In the DFT code's r²SCAN+rVV10, the layer's gap is 0.27 eV with spin–orbit coupling and 0.32 eV without. The gaps alone don't show whether it has inverted the bands. The run with the coupling was started with the spins along the layer's normal.", "The cell given is the layer's magnetic one, with 2 times the area of its chemical cell.", "The remaining notes are on the crystal's structure and ground state.", "In r²SCAN+rVV10, a gap as narrow as this crystal's is often half the real one, or less."]}, "run_times": {"this_property": ["r²SCAN+rVV10 single point, 7 runs (10 atoms, spin-polarised): from 8 s (40 k-points, cell with vacuum) to 38 s (160 k-points) on 16 vCPUs, summing to 2.0 min.", "r²SCAN+rVV10 relaxation in a fixed cell (10 atoms, 40 k-points, spin-polarised, cell with vacuum, 3 steps): 12 s on 16 vCPUs (AMD EPYC).", "r²SCAN+rVV10 single point with band energies, 13 runs (10 atoms, spin-polarised): from 15 s (40 k-points, bands at 30 k-points, cell with vacuum) to 50 s (40 k-points, bands at 25 k-points, cell with vacuum) on 16 vCPUs, summing to 6.3 min.", "HSE06 single point with band energies, 2 runs (10 atoms, 15 k-points, bands at 4 k-points, spin-polarised, cell with vacuum): 48 to 49 s each on 32 vCPUs (Intel Xeon).", "HSE06 single point with band energies, 3 runs (10 atoms, 30 k-points, spin-polarised): from 34 s (bands at 4 k-points) to 56 s (bands at 9 k-points) on 16 vCPUs (AMD EPYC), summing to 2.4 min.", "PBEsol+U single point, 4 runs (10 atoms, spin-polarised): from 7 s (8 k-points) to 13 s (6 k-points, cell with vacuum) on 4 vCPUs, summing to 40 s.", "PBEsol+U search for the lowest filling of the orbitals, 2 runs (10 atoms, spin-polarised, light settings): 26 s (8 k-points) and 36 s (6 k-points, cell with vacuum) on 4 vCPUs (AMD EPYC).", "r²SCAN+rVV10+SOC single point with band energies, 2 runs (10 atoms, 18 k-points): 33 s (with a search for the band edges over many further k-points) and 55 s (bands at 12 k-points) on 16 vCPUs.", "Together these used 4.3 vCPU-hours."]}}